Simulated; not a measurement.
{"property": "adsorption energy", "adsorbate": "HBr", "adsorbate_name": "hydrogen bromide", "adsorbate_formula": "HBr", "surface": "bare NiAl(110)", "series": ["Adsorption of the hydrides of Ge, As, Se and Br on bare NiAl(110), changing the element", "Adsorption of the hydrogen halides on bare NiAl(110), changing the halogen", "Adsorption of HBr on bare silicides and aluminides, changing the compound"], "definition": "The energy of the slab with one adsorbate, less those of the relaxed clean slab and the free adsorbate, so that a negative one means binding. It has no zero-point, thermal or spin–orbit term.", "method": "Plane-wave PAW DFT, with a dipole correction and Gaussian smearing of 0.2 eV, extrapolated to none. r²SCAN+rVV10 relaxed the slabs at a cutoff of 570 eV with a shifted 2×2 mesh, and their energies are single points with a Γ-centred 3×3 mesh. rev-vdW-DF2 and vdW-DF2 each relaxed the lowest structure and its references again, with no search of its own (so a looser form may be lower in it) and with the slab scaled to its own lattice, at 510 eV (570 for vdW-DF2). The free adsorbate is in a box, at Γ with 0.01 eV of smearing. The DFT code's cutoffs are the middle of a smooth edge, and its single points have its search for lower electronic states. The slab's runs have no spin.", "slab": "The slab was cut from the bulk crystal, with 4 atomic layers. The lowest 2 are held at the bulk's places. Its cell has 32 Ni and 32 Al, and one adsorbate on one side, which is 1.08 per nm².", "search": "The learned potential PET-MAD with D3 and another learned potential proposed poses from 208 starts and 24 further moves. DFT took a few steps in 13 trials, and went on to relax 4. The search was for the whole molecule, and didn't look for its reactions, whose products may lie much lower. Starts were put in contact, so a barrier may lie between the gas and a structure here.", "known_errors": "Against 16 measured energies of NH₃ and small organic molecules on Cu, Ag, Au and Pt, r²SCAN+rVV10 failed our check. It missed them by 0.22 eV on average (31% of their mean), always binding too strongly, and changes between like cases by 0.22 eV (42%). The other methods' errors in the energies were 11% in rev-vdW-DF2, 34% in vdW-DF2 and 55% in RPBE (4 cases). None of those adsorbates had Br. Against the RPA on its own structures, on Cu, Ru, Mo and TiN, r²SCAN+rVV10 bound molecules more strongly by 0.42 eV on average (44%, in 38 cases), and atoms and radicals by 0.45 eV (12%, in 17). rev-vdW-DF2 did so by 21% and 13%. In 70 random cases, two searches that were at least as thorough as this one differed by over 0.05 eV in five (by up to 1.2 eV, or about 50%), and in a sixth only one of them found a minimum with the molecule whole. So a lower structure is missed in a few per cent or more. In 25 cases, 1.3 to 2 times the area moved the energy by 0.02 eV on average (1%), and 0.19 at most. On ten metallic faces two more held layers moved CO's and O's energies by 0.06 eV on average (2%), and by 0.13 at most.", "adsorption_energy_eV": {"r²SCAN+rVV10": -0.29, "rev-vdW-DF2": -0.29, "vdW-DF2": -0.24}, "agreement": "The 3 functionals agree on the sign. They span 0.05 eV, or 17% of r²SCAN+rVV10's value.", "lower_product_from_another_start": {"about": "So in r²SCAN+rVV10 the whole adsorbate is at best metastable. The barrier to this wasn't calculated and may be high, and other products may lie lower.", "binding": "It is split into Br (bonded to the surface's Al and Ni) and H (bonded to the surface's Ni). Within the adsorbate 1 Br–H bond opened.", "energy_from_the_same_zero_eV": {"r²SCAN+rVV10": -1.84, "rev-vdW-DF2": -1.6, "vdW-DF2": -1.13}}, "in_r²SCAN+rVV10": {"geometry": {"about": "A bond here is a distance within 0.4 Å of the sum of two covalent radii, or 0.3 Å with H, and a partial one within about 0.7 Å.", "binding": "Its H is near enough to the surface's Ni for a long or partial bond.", "bonds_to_the_surface": {"adsorbate H to surface Ni": {"ang": [2.12], "bond_index_ICOBI": [0.07]}}, "height_of_its_lowest_Br_over_the_outermost_Al_and_Ni_ang": 3.51, "its_most_changed_bonds_free_and_adsorbed_ang": {"Br–H": [[1.418, 1.474]]}, "largest_move_in_the_slab_but_for_H_ang": {"Ni": 0.01}, "shortest_distance_to_its_periodic_images_ang": 9.9}, "parts_of_the_energy_eV": {"straining_the_slab": 0.0, "straining_the_adsorbate": 0.04, "joining_the_two_in_those_shapes": -0.33}, "rVV10's_term_within_the_whole_eV": -0.12, "bader_charges_e": {"net_on_the_adsorbate's_atoms": -0.12, "at_its_closest_bonds_before_and_after": {"adsorbate H": [0.13, 0.11], "surface Ni": [-1.81, -1.8]}}, "dipole_of_the_free_adsorbate_debye": 0.83, "work_function_clean_and_covered_eV": [4.87, 5.27], "d_band_centre_of_the_clean_site_from_the_fermi_level_eV": {"Ni": -1.65}, "vibrations": {"about": "Harmonic and unscaled. The slab is fixed. Modes against the surface are rough, and those under 100 cm⁻¹ aren't listed.", "free_per_cm": [2640], "adsorbed_per_cm": [1930, 231, 174], "change_of_zero_point_energy_on_adsorption_eV": -0.01}, "structure": {"about": "In Å, from the slab's nearest atom, with z along the outward normal.", "cell_ang": [[11.43, 0.0, 0.0], [-5.715, 8.082, 0.0], [0.0, 0.0, 23.0]], "adsorbate": ["Br -0.02 0.01 3.59", "H -0.01 0.00 2.12"], "nearest_atoms_of_the_slab": ["Ni 0.00 0.00 0.00", "Al -1.43 2.02 0.18", "Al -1.43 -2.02 0.18", "Al 1.43 2.02 0.18", "Al 1.43 -2.02 0.18", "Ni -2.86 0.00 -0.02", "Ni 2.86 0.00 -0.02", "Al -1.43 0.00 -1.92", "Al 1.43 0.00 -1.92", "Ni 0.00 2.02 -1.95"]}}, "as_the_other_functionals_relaxed_it": {"rev-vdW-DF2": {"lattice_longer_by_percent": 0.8, "distance_from_its_H_to_Ni_ang": 2.1}, "vdW-DF2": {"lattice_longer_by_percent": 2.8, "binding": "No atom of it is within bonding distance of the surface, and it has no ordinary hydrogen bond.", "distance_from_its_H_to_Ni_ang": 2.42}}, "orbital_levels_from_the_vacuum_eV": {"about": "An empty level within 1.2 eV of the vacuum is left out.", "r²SCAN+rVV10": {"free_adsorbate": {"highest_filled": -7.74}}}, "runs_below": "They are those on the slab with its adsorbate, and any that ran out of memory. The references' had like inputs, and are left out with their warnings. The first steps were stopped after six on purpose, which the DFT code can call a failure.", "run_times": ["relaxations with a learned potential, and not DFT (66 atoms): 16 s on one shared H100.", "search for poses with the learned potential PET-MAD-S 1.6.0 and D3 (66 atoms): 458 s on 16 vCPUs (AMD EPYC).", "r²SCAN+rVV10 first steps from several poses in the DFT code, 4 runs (66 atoms): 289 to 671 s each on 8 vCPUs (AMD EPYC, Intel Xeon).", "r²SCAN+rVV10 relaxation, 2 runs (66 atoms): 72 to 161 s each on 8 vCPUs (Intel Xeon).", "r²SCAN+rVV10 forces at displaced structures, for vibrations, in the DFT code (66 atoms): 567 s on 8 vCPUs (AMD EPYC).", "r²SCAN+rVV10 single point, 3 runs (66 atoms): 161 to 471 s each on 8 vCPUs (AMD EPYC, Intel Xeon).", "rev-vdW-DF2 relaxation, 2 runs (66 atoms): 42 to 90 s each on 8 vCPUs (AMD EPYC, Intel Xeon).", "rev-vdW-DF2 single point, 2 runs (66 atoms): 56 to 65 s each on 8 vCPUs (AMD EPYC, Intel Xeon).", "vdW-DF2 relaxation, 2 runs (66 atoms): 115 to 289 s each on 8 vCPUs (AMD EPYC).", "vdW-DF2 single point, 2 runs (66 atoms): 78 to 97 s each on 8 vCPUs (AMD EPYC)."]}